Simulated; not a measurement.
{"formula": "CoPt3", "space_group": "Pm-3m", "property": "lattice thermal conductivity", "of": {"temperature_K": 600}, "method": {"name": "the phonons' Boltzmann equation with three-phonon, four-phonon and isotope scattering but none by electrons or spins, and wave-like tunnelling between branches, on forces from r²SCAN", "program": "The DFT code, phono3py 4.13 and FourPhonon 1.3, with our own scripts for the force constants", "known_error": "In our test on six metals, against the lattice's part in published calculations that have the electrons' scattering, three came within 15% and three were about 2 to 4 times too high, and four carbides and nitrides that we checked for their high values were 4 to 9 times too high."}, "notes": ["The conductivity is a mean over directions, for the perfect lattice as it is at 0 K, whether or not that survives to this temperature.", "The force constants were fitted to the forces in 72 randomly displaced supercells, without the long-range forces of Born charges, which need a gap.", "The forces are those of its ferromagnetic order at 0 K. Heat that the spins carry is left out, and so is their scattering of phonons.", "In r²SCAN the crystal has no gap, or one of under 0.1 eV. Heat that electrons carry, which is most of a good metal's, is left out, and so is their scattering of phonons. In our test, InAs, InSb and black phosphorus, whose calculated gaps are under 0.1 eV, came within 13% of their measured conductivities. Cu, TiC and θ-TaN came within 15% of the lattice's part in published calculations that have that scattering, but W was 4 times as high. Al was about 2 to 3.5 times as high as published even without it.", "The strongest bonds set the cubic forces' share, which says little of a loosely held atom.", "The carriers' medians are weighted by the heat that each mode carries, and that of the free path needn't be the product of the other two. These medians follow whichever modes still carry the heat, so more scattering can raise them.", "Branches are counted from the lowest at each wavevector.", "The phonons' mesh has 3,375 wavevectors, and a listed mode's share of the heat is that of all its equivalent wavevectors together. The modes nearest Γ also stand for the longer waves that the mesh misses, so their shares, and those of the lowest frequencies, depend on the mesh.", "Tunnelling between branches is in the conductivity, and is left out of the shares of the heat and of the medians. Tunnelling isn't calculated again for any figure in grains, with one isotope or without four-phonon scattering.", "The grains' walls are taken to scatter every phonon.", "The heat capacity and the diffusivity too are the vibrations' alone.", "The supercells' electrons are smeared by 0.2 eV, which weakens any anomaly that comes from the Fermi surface.", "Wavevectors q are in the reciprocal axes of the conventional cell.", "The values leave out spin–orbit coupling.", "The remaining notes are on the crystal's structure and ground state.", "r²SCAN can give a metal moments that are too large, or that the real one lacks, and can choose the wrong order."], "caution": "The crystal's structure or ground state is in some doubt; see the notes after the results.", "structure": {"cell": {"a": 3.871}, "sites": [["Co", "1a", 0, 0, 0], ["Pt", "3c", 0, 0.5, 0.5]], "relaxed_in": "r²SCAN", "starting_structure": "a measured one from the Crystallography Open Database"}, "values": {"conductivity_W_per_m_K": 2.8, "isotopically_pure_conductivity_W_per_m_K": 2.8, "conductivity_in_100_nm_grains_W_per_m_K": 2.2, "lattice_thermal_diffusivity_mm2_per_s": 0.98, "isochoric_heat_capacity_MJ_per_m3_K": 2.83, "heat_carriers": {"median_free_path_nm": 7.4, "median_speed_km_per_s": 2.0, "median_lifetime_ps": 3.2, "percent_of_heat_capacity_that_carries_half_the_heat": 2.0}, "frequency_below_which_heat_is_carried_cm-1": {"50%": 63, "90%": 140}, "percent_of_heat_by_frequency_cm-1": {"0 to 20": 5, "20 to 40": 26, "40 to 60": 16, "60 to 80": 16, "80 to 100": 10, "100 to 120": 5, "120 to 140": 11, "140 to 160": 8, "over 160": 2}, "percent_of_heat_by_branch": {"1": 21, "2": 18, "3": 34, "4": 3, "5": 2, "6": 9, "7 to 12": 13}, "modes_that_carry_the_most_heat": [{"branch": 3, "at": "q = (1/15, 0, 0)", "equivalent_wavevectors": 6, "frequency_cm-1": 24, "speed_km_per_s": 4.1, "lifetime_ps": 80, "percent_of_heat": 12.1}, {"branch": 3, "at": "q = (1/15, 1/15, 0)", "equivalent_wavevectors": 12, "frequency_cm-1": 36, "speed_km_per_s": 4.3, "lifetime_ps": 14, "percent_of_heat": 3.8}, {"branch": 1, "at": "q = (1/15, 1/15, 0)", "equivalent_wavevectors": 12, "frequency_cm-1": 16, "speed_km_per_s": 1.9, "lifetime_ps": 46, "percent_of_heat": 2.5}, {"branch": 3, "at": "q = (2/15, 1/15, 0)", "equivalent_wavevectors": 24, "frequency_cm-1": 54, "speed_km_per_s": 3.9, "lifetime_ps": 6.5, "percent_of_heat": 2.4}, {"branch": 3, "at": "q = (2/15, 1/15, 1/15)", "equivalent_wavevectors": 24, "frequency_cm-1": 61, "speed_km_per_s": 4.0, "lifetime_ps": 5.0, "percent_of_heat": 1.9}, {"branch": 1, "at": "q = (2/15, 1/15, 0)", "equivalent_wavevectors": 24, "frequency_cm-1": 27, "speed_km_per_s": 2.3, "lifetime_ps": 13, "percent_of_heat": 1.6}, {"branch": 2, "at": "q = (1/15, 1/15, 0)", "equivalent_wavevectors": 12, "frequency_cm-1": 20, "speed_km_per_s": 2.5, "lifetime_ps": 16, "percent_of_heat": 1.5}, {"branch": 2, "at": "q = (1/15, 0, 0)", "equivalent_wavevectors": 6, "frequency_cm-1": 15, "speed_km_per_s": 2.5, "lifetime_ps": 27, "percent_of_heat": 1.5}], "heat_capacity_weighted_anharmonic_linewidth_percent_of_frequency": 3.9, "cubic_forces_at_classical_thermal_displacements_percent_of_harmonic": 23, "four_phonon_percent_of_heat_carrying_phonons_scattering": 12, "tunnelling_percent_of_conductivity": 5}, "ground_state": {"method": "r²SCAN", "program": "dft", "energy_above_hull_meV_per_atom": 0, "magnetic_order": "ferromagnetic"}, "notes_on_the_results": {"notes": ["The conductivity would be 14% higher without four-phonon scattering, and 1% lower in the relaxation-time approximation.", "Our own correction for the longest sound waves, which phono3py's mesh samples poorly, gives 9% of the conductivity.", "A separate calculation of its harmonic spectrum, by frozen waves, found no imaginary mode at its own wavevectors.", "The remaining notes are on the crystal's structure and ground state.", "Learned potentials relaxed some other structures of this formula and put them higher, and DFT didn't calculate them, so one may still be lower."]}, "run_times": {"this_property": ["Drawing of randomly displaced supercells: 1 s on 4 vCPUs (AMD EPYC).", "r²SCAN single point, 76 runs (spin-polarised): from 60 s (16 atoms, 75 k-points) to 13 min (16 atoms, 84 k-points) on 16 vCPUs, summing to 6.0 h.", "r²SCAN single point, with its SCF unconverged (16 atoms, 84 k-points, spin-polarised): 3.8 min on 16 vCPUs (AMD EPYC).", "phono3py and FourPhonon, phonon Boltzmann transport with three-phonon scattering and randomly sampled four-phonon processes, after a fit of force constants to given forces (4 atoms, 3,375 three-phonon q-points): 79 s on 16 vCPUs (AMD EPYC).", "Together these used 98 vCPU-hours."]}}